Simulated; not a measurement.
{"step": "CH2CCH* → CHCCH* + H*", "face": "W(110)", "about": "Part of a network of reactions for the thermal atomic layer deposition of W on itself. The slab was cut from the crystal at rev-vdW-DF2's lattice (a = 3.172 Å), and is 6.7 Å thick, with its lowest 50% of atoms held. In rev-vdW-DF2's tests of this slab with Cl, CO and an adatom, a finer k-mesh than the energies' moved an energy of adsorption by up to 0.04 eV (2.1%), a wider cell (where the site was the same) by 0.010 eV (0.5%), and more held layers by 0.02 eV (0.8%), where the percentages are of those energies' mean size.", "method": "Plane-wave PAW DFT in our DFT code. rev-vdW-DF2 made the structures and vibrations, from starts that learned potentials proposed, and r²SCAN+rVV10, optB88-vdW and RPBE are single points on those structures. optB88-vdW is close kin to rev-vdW-DF2, so their agreement shows little, and RPBE has no dispersion, so it binds large fragments too weakly. A star marks what is adsorbed. Each fragment is alone in its cell on a clean face, where a film that grows is crowded and rough. Energies are electronic, with no zero-point energy unless they say so. The slab is W64, with its lowest 32 atoms held, in a cell of 1.14 nm² by 22.5 Å, with a dipole correction. Its k-mesh is 3×3 for structures and 3×3 for energies, which are extrapolated from a Gaussian smearing of 0.2 eV. Each energy had a search for lower electronic states. rev-vdW-DF2's also tested for a magnet, and the other methods have spin only where it found one. Wavenumbers are with the slab held still, so by the reduced mass the stretch of a bond to one of its atoms is too low, by up to about half where that atom is much the lighter. Reactants and products are each at their lowest found, and apart, from runs that aren't among those timed here. Atoms count as bonded within 1.22 times the sum of their covalent radii plus 0.1 Å, and hollows of different stacking aren't told apart.", "search": "The learned potential PET-MAD began 18 scans and 40 guesses with the bonds half made, and refined the lowest, which it also tried at 24 other places. Another learned potential climbed from 32 copies of the lowest tops. DFT tried 2 of the lowest paths, and a lower one may exist. Moves between sites and conformers are taken to be faster than the step. One calculator jumped between all these structures, which is the likely cause of any warning on its trajectory's energy.", "known_errors": ["Against 15 barriers of small molecules on Ru, Rh, Ir and NiAl, derived from measurements (three are those of functionals that match molecular beams, one of them RPBE), the mean absolute error was 0.41 eV (46% of the mean size) in rev-vdW-DF2, 0.50 (55%) in r²SCAN+rVV10, 0.35 (39%) in optB88-vdW and 0.16 (18%) in RPBE. On average rev-vdW-DF2 put the 7 from the gas 0.56 eV (77%) too low, the 5 splittings on the surface 0.29 eV (31%) too low and the 3 recombinations 0.28 eV (22%) too high. In rev-vdW-DF2, 29 differences between them of over 0.2 eV (0.87 on average) were 58% off, and 86% had the right sign. So rev-vdW-DF2 missed our pass mark (0.2 eV and 25%, with differences under 50% off and 85% right in sign). RPBE met it. Trends between faces are barely tested. No measured case had a halogen, a precursor or a large ligand, or was on Mo or a silicide.", "A random 162 steps were searched again on PET-MAD alone, about three times as hard and from another seed. In rev-vdW-DF2 its top was over 0.1 eV lower (about 14% of a typical barrier) in 24, and that much higher in 11. Only 10 of the lower ones were converged saddles that lead to the products, and those were at most 0.5 eV lower.", "As a test of the program alone, VASP made r²SCAN+rVV10 single points on the same structures for 1099 steps of smaller fragments without spin. Its barriers differed from our DFT code's by a mean 0.004 eV (0.6% of their mean size), and by at most 0.03."], "outcome": "The top is a saddle that was converged on DFT's forces, with a negative curvature along its mode. DFT relaxations from its two sides gave the structures before and after it. Those could stop at 0.05 eV/Å, so either may be a shelf and no true minimum.", "top_above_the_reactants_eV": {"rev-vdW-DF2": 0.92, "r²SCAN+rVV10": 0.85, "optB88-vdW": 1.05, "RPBE": 1.05, "range": "0.20 eV, 21% of their mean size (0.20 eV without RPBE)"}, "reaction_energy_eV": {"rev-vdW-DF2": -0.21, "r²SCAN+rVV10": -0.38, "optB88-vdW": -0.09, "RPBE": -0.09, "range": "0.29 eV, 151% of their mean size (0.29 eV without RPBE)", "signs": "agree"}, "rates": {"about": "By transition-state theory, at kT/h over the highest in free energy of the top and the two sides, with no tunnelling, diffusion or count of equivalent paths. Where two fragments meet, a constant is per site, and is to be multiplied by both coverages. The adsorbate's atoms vibrate harmonically on a rigid slab, with imaginary modes and those under 50 cm⁻¹ raised to that, which understates the entropy of what is loosely bound.", "°C": [200, 300, 400], "forward": {"rev-vdW-DF2_zero_point_change_to_the_top_eV": -0.18, "rev-vdW-DF2_prefactor_over_the_top_at_300_°C_per_s": "7.0e+12", "log10_rate_constant_per_s": {"rev-vdW-DF2": [5.0, 6.4, 7.4], "r²SCAN+rVV10": [5.7, 7.0, 7.9], "optB88-vdW": [3.6, 5.2, 6.4], "RPBE": [3.5, 5.2, 6.4], "range": [2.2, 1.8, 1.5], "range_without_RPBE": [2.1, 1.8, 1.5]}}, "backward": {"rev-vdW-DF2_zero_point_change_to_the_top_eV": -0.03, "rev-vdW-DF2_prefactor_over_the_top_at_300_°C_per_s": "1.3e+13", "log10_rate_constant_per_s": {"rev-vdW-DF2": [1.4, 3.5, 5.0], "r²SCAN+rVV10": [0.3, 2.6, 4.2], "optB88-vdW": [1.2, 3.3, 4.8], "RPBE": [1.2, 3.4, 4.9], "range": [1.1, 0.9, 0.8], "range_without_RPBE": [1.1, 0.9, 0.8]}}}, "in_rev-vdW-DF2": {"apart": {"CH2CCH*": "C to 3 W (×2); C to 1 W", "CHCCH*": "C to 3 W (×3)", "H*": "H to 3 W"}, "along_the_path": {"before": {"eV_against_the_top_on_the_structures_mesh": -0.52, "parting_C4–H5_Å": 1.1, "bonded": "C to 3 W (×2); C to 1 W"}, "top": {"eV_against_the_top_on_the_structures_mesh": 0.0, "parting_C4–H5_Å": 1.42, "bonded": "C to 3 W (×3); H to 1 W"}, "after": {"eV_against_the_top_on_the_structures_mesh": -0.99, "parting_C4–H5_Å": 2.87, "bonded": "C to 3 W (×3); H to 3 W"}}, "at_the_top": {"bonds_to_the_slab_Å": {"C1–W(s)": [2.15, 2.29, 2.31], "C3–W(s)": [2.16, 2.17, 2.28], "C4–W(s)": [2.25, 2.3, 2.6], "H5–W(s)": [1.92]}, "own_bonds_Å": {"C1–H2": 1.1, "C1–C3": 1.45, "C3–C4": 1.46, "C4–H6": 1.09}, "bader_charge_e": -1.75, "bader_charges_e": {"C1": -0.65, "H2": 0.07, "C3": -0.63, "C4": -0.5, "H5": -0.14, "H6": 0.1}, "work_function_eV": {"clean": 5.02, "with_it": 4.6}, "d_band_centre_of_the_bonded_atoms_when_clean_eV": 0.0, "largest_move_of_a_slab_atom_Å": 0.14, "wavenumbers_cm-1": "932i 191 302 341 401 439 500 522 661 739 768 920 944 1048 1194 1425 2947 3031", "structure_Å": "C1 0.00 0.00 1.54; H2 0.44 -0.14 2.54; C3 -1.11 0.93 1.44; C4 -1.07 2.36 1.71; H5 -2.17 3.17 1.32; H6 -0.98 2.77 2.73; W(s) -1.56 -0.84 0.08; W(s) 0.37 1.76 0.08; W(s) 1.22 -0.92 0.03; W(s) -2.56 1.76 0.07; W(s) -0.64 4.31 0.04"}}, "run_times": ["a search for a fragment's poses with the learned potential PET-MAD (70 atoms): 231 s on 16 vCPUs (AMD EPYC).", "a search for a step's saddles with the learned potential PET-MAD (70 atoms): 516 s on 16 vCPUs (Intel Xeon).", "rev-vdW-DF2 search for a saddle and its ends in our DFT code, with the learned potential PET-MAD choosing the steps (70 atoms): 807 s on 16 vCPUs (AMD EPYC).", "rev-vdW-DF2 relaxation of a slab in our DFT code (64 atoms): 78 s on 16 vCPUs (Intel Xeon).", "rev-vdW-DF2 single point on a slab in our DFT code, with a search for lower electronic states, 3 runs (64 to 70 atoms): 35 to 537 s each on 16 vCPUs (AMD EPYC, Intel Xeon).", "r²SCAN+rVV10 single point on a slab in our DFT code, with a search for lower electronic states, 2 runs (64 to 70 atoms): 196 to 350 s each on 16 vCPUs (Intel Xeon).", "optB88-vdW single point on a slab in our DFT code, with a search for lower electronic states, 2 runs (64 to 70 atoms): 75 to 122 s each on 16 vCPUs (AMD EPYC, Intel Xeon).", "RPBE single point on a slab in our DFT code, with a search for lower electronic states, 2 runs (64 to 70 atoms): 36 to 44 s each on 16 vCPUs (AMD EPYC).", "searches for saddles and their ends with a learned potential, and not DFT (70 atoms): 13 s on one shared H100.", "rev-vdW-DF2 force constants of an adsorbate by finite differences in our DFT code (70 atoms): 4,051 s on 16 vCPUs (Intel Xeon)."]}